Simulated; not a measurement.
{"formula": "InGaAlSb3", "space_group": "Imm2", "property": "point defect", "of": {"defect": "C on Sb's site", "site": ["Sb", "2b", 0, 0.5, 0.5911]}, "method": {"name": "HSE06 supercell at one k-point, with the atoms held where r²SCAN+rVV10 left them after a search in PBEsol, and corrected for its size", "program": "VASP 6.6.1, with our DFT code for the band gap and the permittivities, and pydefect 0.10.1 for the correction"}, "notes": ["Only the nearest neighbours are listed, so longer bonds may be left out.", "A shallow level's depth isn't the hybrid's own, since the model takes its mass and permittivity from the study in r²SCAN.", "The remaining notes are on the crystal's structure and ground state.", "Without spin–orbit coupling, a narrow gap in r²SCAN+rVV10 of a compound of Sb, Te, Hg or Tl can be too wide as well as too narrow.", "With spin–orbit coupling a gap in r²SCAN+rVV10 is usually too narrow, so it needn't be nearer the real one than the gap without."], "caution": "Some of these results are doubtful; see the notes after them.", "structure": {"cell": {"a": 4.417, "b": 4.424, "c": 18.834}, "sites": [["In", "2a", 0, 0, 0], ["Ga", "2a", 0, 0, 0.3305], ["Al", "2a", 0, 0, 0.6705], ["Sb", "2b", 0, 0.5, 0.2509], ["Sb", "2b", 0, 0.5, 0.5911], ["Sb", "2b", 0, 0.5, 0.9095]], "relaxed_in": "r²SCAN+rVV10", "starting_structure": "a calculated one from the Materials Project"}, "values": {"host_band_gap_eV": 0.95, "stable_charges": [0, -1], "transition_levels": [{"charges": "0/-1", "above_valence_band_eV": 0.02, "below_conduction_band_eV": 0.93, "kind": "shallow acceptor"}]}, "ground_state": {"method": "r²SCAN+rVV10", "program": "our DFT code", "energy_above_hull_meV_per_atom": 13, "magnetic_order": "none"}, "notes_on_the_results": {"notes": ["Charges from +1 to −1 were calculated, in a supercell of 54 atoms whose images lie 13.3 Å apart. There, at one mean-value k-point, away from Γ, VASP relaxed ten defect structures with PBEsol, and then, with r²SCAN+rVV10, the best at each charge that the defect held. A relaxation stops, often at its first step in the second functional, once it is predicted to gain under 4 meV more in the first or 8 meV in the second, and that gain is counted. One that runs out of steps may have up to 50 meV left. The size correction (after Kumagai and Oba) uses a static permittivity of 14.6 to 14.9 by axis. Of three sites it is on the one that is lowest at a charge of −1, by 0.05 and 0.55 eV in PBEsol. Its other charges were started only there, and on another site its levels may differ.", "VASP then ran HSE06 on two of the defect's structures and on the perfect cell, with the atoms held. Those are the states that were stable in r²SCAN or might become so, and the hybrid hasn't tested any other charge. The valence-band top is the perfect cell's highest level, moved by r²SCAN's step from its k-point to the true top, and the gap of 0.9 eV is HSE06's by our DFT code. These values leave out spin–orbit coupling, which narrows the ground state's gap by 0.20 eV.", "As the Fermi level rises through the gap, the defect's charge goes from 0 to −1. (0/−1) is shallow: no deeper state of its hole was found, and a hydrogen-like model with a calculated band mass of 0.34 free-electron masses binds it by roughly 0.021 eV. No positive state was found to be stable in the gap.", "Counting from the valence-band top, the study from r²SCAN+rVV10's energies, in the same gap, has (0/−1) shallow, about 0.021 eV from the valence-band top by a hydrogen-like model.", "At a charge of −1, it has 2 Al at 2.03 Å and 2 In at 2.31 Å, where Sb had 2 Al at 2.67 Å and 2 In at 2.80 Å.", "In HSE06 some of the charge is in a band at a charge of 0, so that state is left out.", "These further numbers aren't settled. A state at a charge of 0 isn't counted, since some of the charge is in a band. If it is counted, then by HSE06's own states, at 0 and −1, (0/−1) lies 0.06 eV above the valence-band top. The energy of so spread a hole depends on the cell. At its one k-point, the perfect crystal's highest filled level lies 0.17 eV below the valence-band top, and the hole gains up to 0.08 eV by exchange with itself."], "on_the_method": {"known_error": "Only two deep acceptors' levels were checked, which were 0.06 and 0.13 eV deeper than measured."}}, "run_times": {"this_property": ["Our DFT code, r²SCAN single point, 2 runs (6 atoms): 11 s (48 k-points) and 31 s (200 k-points) on 4 vCPUs (AMD EPYC).", "Our DFT code, r²SCAN single point with band energies, 2 runs (6 atoms, 147 k-points): 13 s (bands at 4 k-points) and 29 s (bands at 110 k-points) on 4 vCPUs (AMD EPYC).", "Our DFT code, HSE06 single point with band energies (6 atoms, 72 k-points, bands at 2 k-points): 49 s on 16 vCPUs (AMD EPYC).", "Our DFT code, r²SCAN single point with band energies (6 atoms, 147 k-points, bands at 4 k-points): 10 s on 4 vCPUs (AMD EPYC).", "Our DFT code, r²SCAN DFPT Γ-point phonons, permittivity and Born charges with their ground state (6 atoms, 200 k-points, further k-points of its own for the field's response): 73 s on 16 vCPUs (AMD EPYC).", "pydefect, finite-size charge corrections, 10 runs: 2 s each on 4 vCPUs, summing to 20 s.", "Its runs, timed or not, include those on the perfect crystal, and the semilocal search for the defect's structures."]}}